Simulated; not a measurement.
{"formula": "CsCr3O8", "space_group": "Pnma", "property": "orbital make-up of the electronic states", "method": {"name": "r²SCAN+U (U = 1 eV on Cr), with Löwdin's projections of the states", "program": "our DFT code", "known_error": "In our tests on eleven compounds of Cr to Ni, VASP's U, which acts on other orbitals than our DFT code's, gave the d states 1 to 9 points more of the valence edge, in one made the lowest empty state another band's, and moved the d states' centre up by up to 0.4 eV and the anion's p down by up to 0.6 in the five where those were compared, while another choice of orbitals often changes a share by 10 to 60% of itself."}, "notes": ["Our DFT code projects the states on free atoms' orbitals, made orthogonal by Löwdin's method, and our own script averages over energy, so counts and shares are approximate.", "A shell's centre is the mean energy of the middle 80% of its filled states, over all its element's atoms, and its marks are the means around their 10% and 90% points. Its count includes its share of the bonds, so a formally empty shell has one too.", "What a shell has below the lowest energy that is counted, as in the 2s bands of N, O and F, is left out, so its count can be short.", "Energies are from the valence-band top, and states are counted down to −12 eV, or −17 for Cs 5p. A shell may have gaps between its marks, so its centre is a mean and needn't be a level. Weight in a distant band can pull a mark far out, and the centre too.", "The U lowers the filled states of the shell that it acts on and raises the empty ones, so these figures depend on its size.", "The shares of the highest filled and the lowest empty state are means over any states that are degenerate with them. Those within 0.3 eV can differ, since a flatter band nearby can outweigh that state.", "The rest of the states lies in shells that aren't named, such as most elements' outer s, or in no orbital, as between the atoms. Most metals' empty p shells aren't projected on, so their neighbours' counts and shares take in part of that weight.", "The empty d shell of Cs isn't projected on, so the other atoms' shares take in part of that weight.", "These states are calculated without spin–orbit coupling, which would split Cs 5p.", "The remaining notes are on the crystal's structure and ground state.", "A real form can lie above another if it is made at high pressure or temperature. DFT can also misrank two forms, as r²SCAN puts rutile above anatase, and hcp Co above bcc.", "In our tests on oxides, the gap in r²SCAN with a U missed measured ones by 0.5 eV on average, and was about as often too wide as too narrow.", "r²SCAN+U can choose the wrong magnetic order, or give one to a crystal that really has none."], "values": {"filled_shells": {"Cs 5p": {"electrons_per_atom": 6.0, "centre_eV": -6.32, "lower_mark_eV": -6.5, "upper_mark_eV": -5.1}, "Cr 3d": {"electrons_per_atom": 3.9, "centre_eV": -3.87, "lower_mark_eV": -5.4, "upper_mark_eV": -0.6}, "O 2p": {"electrons_per_atom": 4.7, "centre_eV": -3.01, "lower_mark_eV": -5.2, "upper_mark_eV": -1.1}}, "shares_within_0.3_eV_of_the_valence_band_top_percent": {"Cr 3d": 53, "O 2p": 44, "the rest": 3}, "shares_within_0.3_eV_of_the_conduction_band_bottom_percent": {"Cr 3d": 63, "O 2p": 30, "the rest": 7}, "shares_of_the_highest_filled_state_percent": {"Cr 3d": 51, "O 2p": 46, "the rest": 3}, "shares_of_the_lowest_empty_state_percent": {"Cr 3d": 64, "O 2p": 28, "the rest": 9}}, "structure": {"cell": {"a": 16.205, "b": 5.493, "c": 8.339}, "sites": [["Cs", "4c", 0.22, 0.25, 0.0115], ["Cr", "4c", 0.1083, 0.25, 0.5447], ["Cr", "4c", 0.4193, 0.25, 0.634], ["Cr", "4c", 0.4554, 0.25, 0.2398], ["O", "4c", 0.0165, 0.25, 0.4621], ["O", "4c", 0.1795, 0.25, 0.4131], ["O", "4c", 0.3344, 0.25, 0.7308], ["O", "4c", 0.3934, 0.25, 0.4401], ["O", "8d", 0.0279, -0.0021, 0.1758], ["O", "8d", 0.1198, 0.0008, 0.6581]], "relaxed_in": "r²SCAN+U (U = 1 eV on Cr)", "starting_structure": "a measured one from the Crystallography Open Database"}, "ground_state": {"method": "r²SCAN+U", "program": "our DFT code", "energy_above_hull_meV_per_atom": 6, "magnetic_order": "antiferromagnetic"}, "notes_on_the_results": {"notes": ["The highest energy at which Cs 5p holds most of the states is −6.18 eV, and the next band begins 0.35 eV above that.", "The remaining notes are on the crystal's structure and ground state.", "The crystal lies 6 meV per atom above another structure of this formula, one built by analogy with a form of RbCr₃O₈, in space group C2/m."]}, "run_times": {"this_property": ["Our DFT code, r²SCAN+U single point with density of states (96 atoms, 45 k-points, 160-point k-mesh for the density of states, spin-polarised): 19 min on 32 vCPUs (AMD EPYC)."]}}